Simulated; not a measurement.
{"conductor": "Ru (hcp)", "boundary": "(21-31) twin boundary", "disorientation_deg": 32, "guest": "Zn", "series": ["The resistance that guests add to the (21-31) twin boundary of Ru (hcp)", "The resistance that Zn adds to conductors' grain boundaries"], "method": "Landauer transmission at zero bias between two semi-infinite perfect crystals, from plane-wave PAW DFT in our DFT code, in r²SCAN, PBEsol and LAK (the meta-GGA of Lebeda, Aschebrock and Kümmel), all on one structure. The junction's potential comes from a slab of 108 atoms, with about 15 Å or more of each crystal, k-points that span 38 Å or more, a Gaussian smearing of 0.1 eV and no search for lower electronic states. Each crystal's potential comes from a bulk run of its own. The plane waves fade out smoothly around 450 eV in r²SCAN, 360 eV in PBEsol and 570 eV in LAK. The conductance per area, G, is averaged over the electrons' energies at 300 K, with the atoms at rest, and is summed over 563 inequivalent k-points in r²SCAN, which the program refined. With G₁ and G₂ the perfect crystals' ballistic conductances, the specific resistance is 1/G − (1/G₁ + 1/G₂)/2, a formula that takes the arriving electrons' directions to be randomised. 1 fΩ m² is 10⁻¹⁵ Ω m². Those sizes and methods are of the cell with 3.21 guests per nm². The clean boundary has the same cutoffs, in its own repeat.", "structure_found_by": "The clean boundary is flat, ordered and at 0 K. 1,665 trials on interatomic potentials, ranked by the learned potential PET-MAD, proposed its forms. r²SCAN relaxed the best in a periodic bicrystal, whose boundaries are about 12 Å apart, and this is the lowest that ended soundly, or the simplest that ties with it. It was then set between two perfect crystals at r²SCAN's lattice, which were held at the offset of that bicrystal's grains, and r²SCAN relaxed the 18 Å between them again, in a slab with about 7 Å or more of each. At 1.07 guests per nm², a learned potential proposed the guest's sites, r²SCAN relaxed 7 of them, and the lowest sound one was taken. Each denser cell starts from that site in a smaller repeat, with no new search, so it needn't be the lowest form at its coverage, and whether it would form wasn't calculated. Every cell was relaxed as a bicrystal with guests at one of its two boundaries, whose grains could part and slide, and then between perfect crystals as the clean one was. The guests are an ordered array, and not a random one. The dilute guest had no moment over 0.1 μB, so no cell has spin.", "tests": "On 15 ordered grain boundaries in 11 conductors, 25 Å of each crystal in the slab changed the resistance by at most 0.5%. Relaxing a region about 10 Å thicker around each of those boundaries changed its resistance by at most 2%. As a second code, SIESTA with TBtrans repeated 200 of our smaller ordered boundaries in PBEsol, on the same structures and by the same formula. Of those, 95 had a guest, and 183 were drawn at random. It gave no result on 2 more. Our DFT code's whole resistance differed from SIESTA's by a median 1.3%, and by at most 20%. In seven null tests, in which the guest was the host's own atom in a shaken supercell, the resistance came within 1.5% of the clean boundary's, and our margin for a real change is twice that. Without the refined run, what the guests add in the main method moved by a median 0.2% of the clean boundary's resistance, and by at most 3%, in 51 cells of 19 cases. A null test at copper's coherent twin was then 3.6% off, so without that run the margin is 7% at a boundary that reflects under a tenth.", "lab_check": "We found no usable measurement of what a known amount of an impurity adds to a boundary's resistance. On elemental metals' clean boundaries this method missed its lab check, as in earlier studies, since real polycrystals resisted up to several times as much.", "the_dilute_site": {"about": "In r²SCAN, PBEsol and RPBE, on r²SCAN's structures, scaled to each method's lattice, at a fixed length and at 0 K. A negative energy favours the boundary over the guest's lowest site in the bulk. In 20 tests, twice the area moved such an energy by about 0.04 eV on average (3 to 6% of the mean size), and by 0.2 eV at most. The lab check above isn't of these energies.", "sort": "in place of Ru", "distance_from_the_boundary's_plane_A": 0.21}, "by_coverage": [{"guests_per_nm2": 1.07, "guests'_spacing_along_their_rows_and_between_those_A": [8.9, 10.5], "doubts": ["Some of these results are doubtful; see the notes after them."], "results": {"r²SCAN": {"specific_resistance_fOhm_m2": 0.816, "conductance_per_fOhm_m2": 0.6779, "perfect_crystal's_ballistic_conductance_per_fOhm_m2": 1.52, "percent_of_channels_reflected": 55.3, "program's_estimate_of_the_k_sum's_error_in_the_conductance_percent": 0.9}, "PBEsol": {"specific_resistance_fOhm_m2": 0.816, "conductance_per_fOhm_m2": 0.6766, "perfect_crystal's_ballistic_conductance_per_fOhm_m2": 1.51, "percent_of_channels_reflected": 55.2, "program's_estimate_of_the_k_sum's_error_in_the_conductance_percent": 0.9}, "LAK": {"specific_resistance_fOhm_m2": 0.829, "conductance_per_fOhm_m2": 0.6728, "perfect_crystal's_ballistic_conductance_per_fOhm_m2": 1.52, "percent_of_channels_reflected": 55.7, "program's_estimate_of_the_k_sum's_error_in_the_conductance_percent": 0.9}}, "clean_boundary's_specific_resistance_fOhm_m2": {"r²SCAN": 0.767, "PBEsol": 0.767, "LAK": 0.778}, "added_resistance_fOhm_m2": {"r²SCAN": 0.049, "PBEsol": 0.049, "LAK": 0.05}, "added_as_percent_of_the_clean": {"r²SCAN": 6, "PBEsol": 6, "LAK": 6}, "agreement": "All 3 methods with a value have it raise the resistance, by 6%.", "in_r²SCAN": {"guest's_neighbours_within_1.25_times_its_shortest_bonds_A": {"Ru": [2.6, 2.62, 2.62, 2.75, 2.79, 2.8, 2.81, 2.81, 2.84, 2.84, 2.9, 2.92]}, "widening_over_the_clean_boundary_A": 0.01, "grains'_slide_from_the_start_A": 0.03, "largest_change_in_a_distance_under_3.5_A_from_the_start_A": 0.02, "guest's_Bader_charge_e": 0.3}, "notes_on_the_results": {"doubts": ["In r²SCAN and PBEsol and LAK this cell or the clean one lacks the second, refined self-consistent run, so their difference is less sure."]}}, {"guests_per_nm2": 3.21, "guests'_spacing_along_their_rows_and_between_those_A": [5.0, 6.2], "doubts": ["Some of these results are doubtful; see the notes after them."], "results": {"r²SCAN": {"specific_resistance_fOhm_m2": 0.885, "conductance_per_fOhm_m2": 0.6472, "perfect_crystal's_ballistic_conductance_per_fOhm_m2": 1.51, "percent_of_channels_reflected": 57.3, "program's_estimate_of_the_k_sum's_error_in_the_conductance_percent": 0.8}, "PBEsol": {"specific_resistance_fOhm_m2": 0.878, "conductance_per_fOhm_m2": 0.6486, "perfect_crystal's_ballistic_conductance_per_fOhm_m2": 1.51, "percent_of_channels_reflected": 57.0, "program's_estimate_of_the_k_sum's_error_in_the_conductance_percent": 0.8}, "LAK": {"specific_resistance_fOhm_m2": 0.906, "conductance_per_fOhm_m2": 0.6388, "perfect_crystal's_ballistic_conductance_per_fOhm_m2": 1.52, "percent_of_channels_reflected": 57.9, "program's_estimate_of_the_k_sum's_error_in_the_conductance_percent": 0.8}}, "clean_boundary's_specific_resistance_fOhm_m2": {"r²SCAN": 0.767, "PBEsol": 0.767, "LAK": 0.778}, "added_resistance_fOhm_m2": {"r²SCAN": 0.117, "PBEsol": 0.111, "LAK": 0.128}, "added_as_percent_of_the_clean": {"r²SCAN": 15, "PBEsol": 15, "LAK": 16}, "agreement": "All 3 methods with a value have it raise the resistance, by 15% to 16%.", "in_r²SCAN": {"guest's_neighbours_within_1.25_times_its_shortest_bonds_A": {"Ru": [2.63, 2.63, 2.67, 2.7, 2.76, 2.78, 2.79, 2.85, 2.89, 2.9, 2.9, 2.97]}, "widening_over_the_clean_boundary_A": 0.05, "grains'_slide_from_the_start_A": 0.21, "largest_change_in_a_distance_under_3.5_A_from_the_start_A": 0.2, "guest's_Bader_charge_e": 0.31}, "notes_on_the_results": {"doubts": ["In r²SCAN and PBEsol and LAK this cell or the clean one lacks the second, refined self-consistent run, so their difference is less sure."]}}], "the_boundary": {"about": "In r²SCAN, for the clean boundary in the periodic bicrystal. A bond joins atoms within 3.24 Å. An atom is disturbed if its neighbours lie, as a root mean square, over a tenth of the shortest bond from their places in either grain.", "lattice_constants_A": [2.704, 2.704, 4.262], "energy_J_m2": 1.965, "excess_volume_A3_per_A2": 0.3, "repeat's_area_A2": 31.1, "the_boundary's_plane_is": "no mirror or glide plane", "disturbed_atoms_per_nm2": 35.3, "net_bonds_missing_per_nm2": 22.5, "shortest_distances_A": {"bicrystal": {"Ru–Ru": 2.33}, "bulk": {"Ru–Ru": 2.64}}}, "structure_at_3.21_guests_per_nm2": {"guest's_place_among_the_atoms_between_counted_from_0": 19, "repeat_in_the_plane_A": [[5.0477, 0.0, 0.0], [-1.4262, 6.1701, 0.0]], "lower_crystal": {"fills_the_heights_below_A": 3.779, "vectors_A": [[5.0477, 0.0, 0.0], [-1.4262, 6.1701, 0.0], [1.4486, 2.1125, 0.8666]], "atoms_A": [["Ru", -0.52, 2.921, 6.018], ["Ru", -3.043, 2.625, 6.74]]}, "atoms_between_A": [["Ru", 1.278, 2.463, 4.136], ["Ru", 0.206, 4.865, 4.286], ["Ru", 2.727, 4.572, 5.011], ["Ru", 3.081, 0.808, 5.149], ["Ru", 0.556, 0.511, 5.87], ["Ru", -0.518, 2.926, 6.008], ["Ru", 2.011, 2.618, 6.729], ["Ru", 0.93, 5.041, 6.904], ["Ru", 3.455, 4.739, 7.629], ["Ru", 3.816, 0.972, 7.766], ["Ru", 1.281, 0.69, 8.474], ["Ru", 0.191, 3.072, 8.595], ["Ru", 2.737, 2.81, 9.295], ["Ru", 1.605, 5.19, 9.478], ["Ru", -0.895, 4.885, 10.228], ["Ru", 4.522, 1.135, 10.352], ["Ru", 1.984, 0.882, 11.063], ["Ru", 0.95, 3.262, 11.102], ["Ru", 3.42, 2.912, 11.898], ["Zn", 2.35, 5.531, 12.25], ["Ru", -0.232, 6.143, 13.08], ["Ru", 0.719, 3.608, 13.368], ["Ru", 3.327, 3.989, 14.137], ["Ru", 4.364, 1.571, 14.152], ["Ru", 1.814, 1.832, 14.893], ["Ru", 1.466, 5.617, 15.007], ["Ru", -1.064, 5.895, 15.764], ["Ru", 0.027, 3.488, 15.949], ["Ru", 2.547, 3.795, 16.622], ["Ru", 3.642, 1.385, 16.752], ["Ru", 1.123, 1.676, 17.482], ["Ru", 0.768, 5.444, 17.618], ["Ru", 3.291, 5.741, 18.347], ["Ru", -0.687, 3.325, 18.504], ["Ru", 1.836, 3.625, 19.231], ["Ru", 2.914, 1.216, 19.366], ["Ru", 0.39, 1.51, 20.09], ["Ru", 0.034, 5.272, 20.231], ["Ru", 2.56, 5.569, 20.952], ["Ru", 3.632, 3.163, 21.101]], "upper_crystal": {"fills_the_heights_above_A": 21.46, "vectors_A": [[-5.0477, 0.0, 0.0], [1.4262, -6.1701, 0.0], [-1.4486, -2.1125, 0.8666]], "atoms_A": [["Ru", 4.357, 3.326, 18.499], ["Ru", 6.881, 3.623, 19.221]]}}, "run_times": ["r²SCAN relaxation between two leads, in our DFT code (72 atoms): 11 s on one H200.", "r²SCAN relaxation of a bicrystal and its third vector, in our DFT code (168 atoms): 18 s on one H100.", "r²SCAN relaxation of a bicrystal and its third vector, in our DFT code (168 atoms): 310 s on 32 vCPUs (AMD EPYC 9755).", "r²SCAN relaxation between two leads, in our DFT code, 2 runs (72 to 216 atoms): 143 to 318 s each on 32 vCPUs (AMD EPYC, AMD EPYC 9755).", "r²SCAN transmission in our DFT code (324 atoms): 368 s on one H100.", "PBEsol transmission in our DFT code, 2 runs (108 to 324 atoms): 102 to 378 s each on one H100.", "LAK transmission in our DFT code (324 atoms): 458 s on one H100.", "r²SCAN transmission in our DFT code, 2 runs (108 atoms): 1,348 to 1,850 s each on 32 vCPUs (AMD EPYC 9755).", "LAK transmission in our DFT code, 2 runs (108 atoms): 1,700 to 2,725 s each on 32 vCPUs (AMD EPYC, AMD EPYC 9755).", "r²SCAN relaxation of a bicrystal and its third vector, in our DFT code, 2 runs (56 atoms): 125 to 149 s each on 16 vCPUs (Intel Xeon 6975P-C).", "PBEsol transmission in our DFT code (108 atoms): 2,260 s on 32 vCPUs (Intel Xeon)."]}